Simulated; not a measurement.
{"material": "amorphous SiO₂/largely crystalline HfO₂ with an oxide layer of 50% Mg and 50% Sc", "family": "dipole layers between amorphous silica and largely crystalline hafnia", "design": {"dopant": "Sc", "codopant": "Mg", "share": 50}, "added_cations_1e14_per_cm2": {"Mg": 3.63, "Sc": 3.63}, "method": "Learned potentials made this structure. NEP89 quenched the two films, and PET-MAD relaxed them, and then, with every mass set to 25 u, melted the middle of the stack at 5000 K, held it at 3200 K for 4.5 ps, cooled it to 1400 K in 9 ps and then to 100 K, and relaxed it. r²SCAN at 500 eV (PAW, Γ point, dipole correction) then relaxed it for up to 12 steps, towards 0.12 eV/Å. Atoms tagged 0 stayed where the potentials put them, and those tagged 2 moved as one body. The undoped stacks' and crystalline oxides' values were calculated beforehand in the DFT code, with the same PAW files. A threshold shift is the vacuum step of a blank, which is the same stack with a layer of HfO₂, less this stack's.", "check_against_measurements": "This method missed its check: for six elements, differences between mean shifts were 0.32 V off, where 0.25 was allowed and predicting no change gives 0.44. That supports a large change's direction, and not its size. The other quantities are unchecked. Measured with Sc alone, in other stacks: −0.05 V for a whole film of its oxide, with fixed charge taken out (Adachi et al., ECS Transactions 11(4), 157, 2007).", "limits": "There is no silicon channel, gate metal or fixed charge, and the layer was put at the interface by hand. The potentials have no explicit long-range electrostatics. PET-MAD's energies favour large dipoles more than r²SCAN's do, so it probably exaggerates differences between layers. The slab's free faces can set its gap. The melt's height is fixed by an assumed volume for each oxide, which the added thickness mostly repeats.", "note": "This is one small glass. Its step scatters from glass to glass by 0.6 to 1.2 V, depending on the layer, so only the mean of many is a prediction. A state's shares are as the DFT code divides it among the atoms, and another division would give other shares.", "zero_of_the_shifts": "The blank only adds HfO₂ to HfO₂, which should shift nothing, yet its vacuum step lies 0.26 ± 0.05 V from that of the stack with no layer, for an unknown cause. So the zero of these shifts is unsure by about that much, and those from the blank were mostly more negative than the measured ones.", "threshold_shift_of_all_cells_V": {"mean": -0.277, "standard_error": 0.072, "cells": 128, "mean_from_the_stack_with_no_layer": -0.012}, "r2SCAN": {"vacuum_step_hafnia_less_silica_eV": -0.025, "slab_gap_eV": 3.731, "highest_filled_state_shares": {"O": 0.95, "Si": 0.0, "Hf": 0.05, "Sc": 0.0, "Mg": 0.0}, "lowest_empty_state_shares": {"O": 0.66, "Si": 0.27, "Hf": 0.01, "Sc": 0.03, "Mg": 0.03}, "threshold_shift_V": -0.951, "largest_force_left_eV_per_angstrom": 0.602, "dopants": {"Mg": {"effective_coordination_number": 3.8, "oxygen_bond_angstrom": 2.004, "share_of_its_oxygens_on_Si": 0.4, "share_of_its_oxygens_on_Hf": 0.67}, "Sc": {"effective_coordination_number": 4.51, "oxygen_bond_angstrom": 2.062, "share_of_its_oxygens_on_Si": 0.5, "share_of_its_oxygens_on_Hf": 0.56}}, "Si_O_Si_bridges": 42, "oxygens_on_one_Si": 12, "O_O_bonds": 0}, "structure_from_the_learned_potentials": {"cell_angstrom": [10.5, 10.5, 29.0], "elements": "O O O O O O Si O Si Si Si O O O O O Si Si Si O O O O O O Si Si Si O O O Si O O O O Si O O O O Si O O O O Si Si O O Si Si O O Si O O O O O Si Si Si Si O O O Si O O O Si O O Hf O O Hf O Hf O O O Hf O Hf O O O O Hf O Hf Hf Hf Hf O O O O O O Hf O O O Hf O Hf O O O O Hf O O Hf Hf O O O Hf O O Hf O Hf O O O Hf Hf O O O Hf Hf O O O O Hf O O O Sc Sc O O Sc O Mg O Mg Mg O O O Mg Sc O O", "tags": "101110011011010001010010011000100001011110010000100011110011111001010101211122122221221112212111211211222111121122221212211221122111221221112221111111111111111111", "positions_angstrom": [[9.199, 2.401, 12.937], [5.072, 6.774, 6.792], [6.038, 5.186, 9.559], [7.738, 4.297, 11.981], [0.528, 8.25, 12.281], [7.881, 7.636, 6.455], [1.552, 8.604, 6.798], [5.591, 9.623, 11.839], [4.452, 5.481, 10.012], [4.148, 9.952, 6.63], [7.102, 10.401, 11.624], [4.989, 7.034, 10.575], [2.979, 3.093, 6.7], [4.392, 0.794, 13.37], [3.766, 5.393, 8.522], [9.77, 1.144, 8.887], [4.413, 2.364, 6.931], [4.769, 1.579, 14.775], [8.202, 1.289, 9.291], [3.613, 4.816, 11.215], [1.189, 4.68, 8.281], [5.832, 3.13, 6.623], [3.509, 6.659, 17.874], [2.469, 7.542, 7.662], [9.342, 5.638, 5.734], [0.733, 6.712, 11.852], [4.147, 10.482, 12.01], [9.357, 4.074, 6.181], [6.7, 7.83, 8.647], [0.802, 9.751, 7.661], [1.087, 6.516, 10.281], [0.252, 5.694, 9.142], [4.373, 0.968, 6.083], [9.897, 6.681, 8.142], [2.63, 5.498, 6.199], [7.684, 6.722, 10.923], [3.447, 0.871, 9.084], [6.912, 1.441, 12.188], [0.81, 9.97, 10.339], [8.223, 2.526, 10.303], [9.779, 6.09, 12.333], [7.42, 2.819, 6.903], [1.883, 1.278, 8.901], [2.821, 4.01, 13.836], [0.444, 3.66, 6.093], [4.423, 2.023, 8.52], [1.805, 4.212, 6.825], [0.62, 0.262, 8.901], [8.252, 9.534, 12.288], [3.784, 10.035, 8.223], [9.432, 7.019, 6.602], [6.34, 7.835, 7.069], [4.928, 8.212, 16.349], [9.579, 4.968, 10.043], [6.473, 6.754, 9.843], [1.886, 6.131, 12.817], [8.34, 2.939, 5.495], [7.462, 1.465, 7.836], [4.604, 6.034, 13.31], [3.876, 0.798, 10.65], [3.323, 5.183, 12.871], [8.668, 5.435, 11.305], [3.97, 6.896, 16.266], [3.541, 6.37, 7.248], [8.438, 3.956, 7.579], [7.448, 0.047, 10.024], [2.795, 9.296, 5.925], [8.014, 2.658, 11.915], [5.598, 9.187, 6.505], [2.859, 9.483, 12.11], [0.24, 7.899, 6.058], [1.216, 9.697, 11.9], [7.77, 3.128, 21.487], [0.459, 1.616, 15.564], [2.181, 6.517, 19.432], [6.089, 9.882, 18.23], [7.769, 10.129, 21.488], [3.931, 1.374, 21.984], [9.254, 3.097, 17.707], [1.266, 6.623, 23.079], [7.814, 1.376, 23.444], [10.298, 6.625, 21.685], [10.297, 3.125, 21.687], [7.807, 3.296, 19.297], [2.561, 4.874, 23.455], [1.266, 3.123, 23.08], [10.244, 7.929, 15.453], [7.909, 8.293, 16.943], [9.009, 1.476, 19.819], [7.813, 4.875, 23.442], [6.521, 3.122, 23.074], [3.539, 8.425, 19.888], [9.183, 4.874, 21.972], [2.507, 3.123, 19.279], [6.625, 9.295, 15.933], [7.724, 10.34, 19.332], [0.12, 1.373, 23.5], [3.733, 4.923, 19.878], [1.196, 1.3, 19.601], [5.374, 1.372, 23.505], [4.902, 5.548, 16.225], [8.393, 10.153, 14.937], [1.267, 10.122, 23.08], [0.119, 4.874, 23.501], [2.52, 6.627, 21.498], [6.486, 4.736, 19.834], [9.343, 4.855, 16.691], [9.003, 4.87, 19.896], [5.175, 5.081, 18.376], [10.296, 10.123, 21.689], [1.33, 4.789, 19.124], [3.776, 1.302, 19.815], [5.044, 10.123, 21.692], [6.52, 6.622, 23.073], [2.561, 1.377, 23.456], [5.373, 8.372, 23.505], [4.883, 1.189, 18.092], [9.184, 1.374, 21.972], [1.678, 2.546, 17.499], [2.518, 3.128, 21.497], [7.771, 6.627, 21.487], [7.874, 6.536, 19.383], [5.552, 0.642, 15.915], [2.561, 8.376, 23.454], [3.933, 8.373, 21.982], [6.97, 4.269, 17.425], [9.867, 8.494, 17.366], [5.373, 4.873, 23.505], [7.813, 8.375, 23.442], [0.871, 10.132, 17.528], [2.151, 9.942, 19.32], [10.414, 1.45, 18.054], [0.119, 8.372, 23.502], [5.044, 3.123, 21.692], [8.632, 8.436, 19.747], [6.52, 10.122, 23.074], [9.184, 8.373, 21.972], [8.217, 5.098, 15.144], [6.563, 1.655, 19.113], [3.423, 10.245, 17.77], [5.045, 6.622, 21.69], [3.931, 4.873, 21.984], [2.518, 10.129, 21.498], [6.071, 6.934, 18.684], [0.586, 4.838, 15.745], [9.758, 0.978, 14.136], [8.729, 8.492, 13.943], [9.371, 6.474, 17.867], [0.643, 0.182, 12.995], [6.391, 4.495, 15.407], [6.77, 8.137, 14.231], [4.796, 8.408, 18.378], [2.74, 7.129, 15.349], [2.142, 0.495, 16.346], [5.528, 7.614, 12.769], [3.323, 1.767, 15.496], [4.267, 3.168, 18.028], [1.01, 8.12, 18.994], [1.06, 6.542, 14.871], [1.799, 3.204, 15.455], [5.67, 2.88, 14.58], [8.974, 10.433, 17.798]]}, "structure_after_r2SCAN": {"cell_angstrom": [10.5, 10.5, 29.0], "elements": "O O O O O O Si O Si Si Si O O O O O Si Si Si O O O O O O Si Si Si O O O Si O O O O Si O O O O Si O O O O Si Si O O Si Si O O Si O O O O O Si Si Si Si O O O Si O O O Si O O Hf O O Hf O Hf O O O Hf O Hf O O O O Hf O Hf Hf Hf Hf O O O O O O Hf O O O Hf O Hf O O O O Hf O O Hf Hf O O O Hf O O Hf O Hf O O O Hf Hf O O O Hf Hf O O O O Hf O O O Sc Sc O O Sc O Mg O Mg Mg O O O Mg Sc O O", "tags": "101110011011010001010010011000100001011110010000100011110011111001010101211122122221221112212111211211222111121122221212211221122111221221112221111111111111111111", "positions_angstrom": [[9.434, 2.325, 12.624], [5.072, 6.774, 6.792], [6.119, 5.201, 9.476], [7.86, 4.292, 12.014], [0.735, 8.225, 12.267], [7.881, 7.636, 6.455], [1.552, 8.604, 6.798], [5.588, 9.788, 11.786], [4.548, 5.444, 9.945], [4.148, 9.952, 6.63], [7.164, 10.39, 11.655], [5.029, 7.0, 10.556], [2.979, 3.093, 6.7], [4.301, 1.13, 13.216], [3.766, 5.393, 8.522], [9.77, 1.144, 8.887], [4.413, 2.364, 6.931], [4.61, 2.077, 14.538], [8.202, 1.289, 9.291], [3.794, 4.644, 11.1], [1.189, 4.68, 8.281], [5.832, 3.13, 6.623], [2.942, 7.198, 17.278], [2.469, 7.542, 7.662], [9.342, 5.638, 5.734], [0.868, 6.725, 11.732], [4.184, 10.654, 11.977], [9.357, 4.074, 6.181], [6.7, 7.83, 8.647], [0.802, 9.751, 7.661], [1.112, 6.612, 10.145], [0.252, 5.694, 9.142], [4.373, 0.968, 6.083], [9.897, 6.681, 8.142], [2.63, 5.498, 6.199], [7.79, 6.691, 10.868], [3.447, 0.871, 9.084], [7.048, 1.442, 12.235], [0.865, 9.999, 10.37], [8.114, 2.585, 10.211], [9.943, 6.091, 12.257], [7.42, 2.819, 6.903], [1.883, 1.278, 8.901], [2.769, 3.962, 13.594], [0.444, 3.66, 6.093], [4.423, 2.023, 8.52], [1.805, 4.212, 6.825], [0.62, 0.262, 8.901], [8.26, 9.419, 12.276], [3.784, 10.035, 8.223], [9.432, 7.019, 6.602], [6.34, 7.835, 7.069], [4.536, 8.804, 15.992], [9.642, 4.915, 10.043], [6.541, 6.75, 9.851], [2.118, 6.121, 12.496], [8.34, 2.939, 5.495], [7.462, 1.465, 7.836], [4.715, 5.93, 13.18], [3.832, 0.912, 10.629], [3.408, 5.086, 12.682], [8.772, 5.438, 11.317], [3.653, 7.468, 15.814], [3.541, 6.37, 7.248], [8.438, 3.956, 7.579], [7.506, 0.046, 10.051], [2.795, 9.296, 5.925], [8.108, 2.66, 11.833], [5.598, 9.187, 6.505], [3.029, 9.488, 12.076], [0.24, 7.899, 6.058], [1.356, 9.689, 11.915], [7.41, 3.652, 20.969], [0.202, 1.842, 15.209], [1.776, 7.024, 18.957], [5.758, 10.354, 17.825], [7.41, 10.654, 20.97], [3.572, 1.899, 21.466], [8.943, 3.596, 17.115], [0.906, 7.148, 22.561], [7.454, 1.901, 22.926], [9.938, 7.15, 21.167], [9.938, 3.65, 21.169], [7.539, 3.809, 18.751], [2.201, 5.398, 22.937], [0.907, 3.648, 22.562], [10.023, 8.275, 15.229], [7.536, 8.503, 16.699], [8.675, 2.017, 19.287], [7.454, 5.4, 22.924], [6.161, 3.647, 22.556], [3.134, 8.91, 19.408], [8.824, 5.399, 21.454], [2.153, 3.675, 18.807], [6.363, 9.745, 15.719], [7.369, 10.914, 18.862], [-0.24, 1.898, 22.982], [3.371, 5.49, 19.349], [0.842, 1.823, 19.062], [5.014, 1.897, 22.987], [4.61, 6.138, 15.82], [8.136, 10.23, 14.732], [0.907, 10.647, 22.562], [-0.24, 5.4, 22.983], [2.16, 7.152, 20.98], [6.134, 5.161, 19.254], [8.96, 5.435, 16.181], [8.62, 5.409, 19.381], [4.824, 5.586, 17.892], [9.936, 10.648, 21.171], [0.934, 5.288, 18.779], [3.41, 1.803, 19.3], [4.685, 10.648, 21.174], [6.161, 7.147, 22.555], [2.201, 1.902, 22.938], [5.014, 8.897, 22.987], [4.49, 1.714, 17.559], [8.824, 1.899, 21.454], [1.273, 3.196, 17.043], [2.159, 3.653, 20.979], [7.411, 7.152, 20.969], [7.486, 7.069, 18.785], [5.494, 1.175, 15.603], [2.202, 8.901, 22.936], [3.573, 8.898, 21.464], [6.867, 5.086, 16.835], [9.547, 8.972, 17.114], [5.014, 5.398, 22.987], [7.453, 8.9, 22.924], [0.559, 10.566, 17.068], [1.808, 10.474, 18.858], [10.107, 1.939, 17.481], [-0.24, 8.897, 22.984], [4.685, 3.648, 21.174], [8.321, 8.948, 19.221], [6.161, 10.647, 22.556], [8.824, 8.898, 21.454], [7.943, 6.057, 14.542], [6.242, 2.207, 18.485], [3.107, 10.66, 17.329], [4.685, 7.147, 21.172], [3.572, 5.398, 21.466], [2.159, 10.654, 20.98], [5.578, 7.443, 18.317], [0.266, 5.231, 15.226], [9.641, 0.81, 13.873], [8.244, 8.252, 14.028], [9.212, 6.902, 17.458], [0.886, 0.157, 13.081], [6.039, 5.271, 14.724], [6.24, 8.425, 14.077], [4.396, 8.963, 17.974], [2.64, 7.663, 14.636], [1.915, 0.606, 15.742], [4.944, 7.87, 12.701], [3.2, 2.089, 15.392], [3.918, 3.702, 17.559], [0.6, 8.655, 18.63], [0.886, 7.011, 14.623], [1.423, 3.513, 15.079], [5.454, 3.417, 14.288], [8.6, 10.894, 17.311]]}, "run_times": ["melt and quench of 2 cells with the learned potential PET-MAD, 64 runs (162 atoms): 2,001 to 4,975 s each on 4 vCPUs (AMD EPYC, Intel Xeon).", "r²SCAN relaxation, 128 runs (162 atoms): 108 to 693 s each on 16 vCPUs (AMD EPYC, Intel Xeon).", "HSE06 single point, 4 runs (162 atoms): 415 to 692 s each on 16 vCPUs (AMD EPYC)."]}